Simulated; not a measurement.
{"formula": "Ba2NiPt6Si", "space_group": "R-3m", "property": "plasma frequency and Fermi velocity", "method": {"name": "r²SCAN", "program": "The DFT code and BoltzTraP2 26.3.1", "known_error": "In our tests on 28 metals, its plasma frequencies missed the measured ones by 13% in the median and were mostly too high, most of all in the magnets Fe and FeSn, at 1.7 and 2.6 times the measured."}, "notes": ["BoltzTraP2 interpolated the bands from 2045 irreducible k-points. The sums over the Fermi surface are at 300 K, without spin–orbit coupling. The plasma frequency is Drude's, unscreened. All electrons are taken to have one mean free path λ, which isn't calculated. Correlations that make electrons heavier are left out."], "structure": {"cell": {"a": 6.824, "c": 15.294}, "sites": [["Ba", "6c", 0, 0, 0.1958], ["Ni", "3a", 0, 0, 0], ["Pt", "18h", 0.1323, 0.8677, 0.6224], ["Si", "3b", 0, 0, 0.5]], "relaxed_in": "r²SCAN", "starting_structure": "a calculated one from the Alexandria database"}, "values": {"plasma_frequency_eV": 2.54, "rms_fermi_velocity_1e5_m_per_s": 3.71, "resistivity_times_mean_free_path_1e-16_ohm_m2": 30.8, "lowest_plasma_frequency_eV": 1.11, "highest_plasma_frequency_eV": 3.01, "resistivity_times_mean_free_path_along_best_axis_1e-16_ohm_m2": 22.8, "resistivity_times_mean_free_path_along_worst_axis_1e-16_ohm_m2": 103}, "ground_state": {"method": "r²SCAN", "program": "dft", "energy_above_hull_meV_per_atom": 66, "magnetic_order": "none"}, "notes_on_the_results": {"notes": ["The plasma frequency is 3.01 eV in the ab plane and 1.11 along c, with a root mean square of 2.54. On their own k-mesh, these sums have 0.37 states per eV and atom at the Fermi level.", "The resistivity times λ is 22.8 × 10⁻¹⁶ Ω m² in the ab plane and 103 along c, with a harmonic mean of 30.8."]}, "run_times": {"this_property": ["r²SCAN single point with band energies (10 atoms, 6×6×6 k-mesh, bands at 44 k-points): 24 s on 4 vCPUs (Intel Xeon).", "r²SCAN single point with band energies, 9 runs (10 atoms, 6×6×6 k-mesh): from 6 s (bands at 116 k-points) to 24 s (bands at 320 k-points) on 16 vCPUs, summing to 2.4 min.", "BoltzTraP2, band interpolation and Boltzmann transport, 5 runs (10 atoms): from 5 s (3 bands, 44 irreducible k-points) to 34 s (4 bands, 2,045 irreducible k-points) on 4 vCPUs (AMD EPYC), summing to 56 s.", "Together these used 44 vCPU-minutes."]}}